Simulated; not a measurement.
{"formula": "La2MgPtO6", "space_group": "P2_1/c", "property": "electric field gradients and quadrupole couplings", "method": {"name": "r²SCAN", "program": "dft", "known_error": "In our tests on 74 crystals, 83 quadrupole couplings of various elements lay typically 10% from the measured ones, and within 25% four times in five, though small ones can be far off."}, "notes": ["The gradients are for atoms at rest. Vzz is the tensor's principal value of largest size. A coupling is the size of eQVzz/h, for the isotope's tabulated quadrupole moment Q (Stone, IAEA, INDC(NDS)-0833, 2021). A site's number counts its element's sites in the structure's order.", "Spin–orbit coupling is left out, which can move the gradients at and beside Pt. In our tests it moved some heavy elements' by next to nothing, and Bi's in Bi₂Se₃ by over half.", "The remaining notes are on the crystal's structure and ground state.", "In our tests on compounds of Rh, Ir, Pd, Pt or Au with oxygen or a halogen, the gap in r²SCAN was typically 30 to 50% narrower than HSE06's, which may itself be too wide."], "structure": {"cell": {"a": 5.589, "b": 5.642, "c": 9.692, "beta": 125.23}, "sites": [["La", "4e", 0.2589, 0.0414, 0.7498], ["Mg", "2a", 0, 0, 0], ["Pt", "2d", 0.5, 0, 0.5], ["O", "4e", 0.1695, 0.0188, 0.2519], ["O", "4e", 0.2567, 0.7087, 0.0442], ["O", "4e", 0.3372, 0.2129, 0.0445]], "relaxed_in": "r²SCAN", "starting_structure": "a calculated one from the Open Quantum Materials Database"}, "values": {"sites": {"La": {"Vzz_1e21_V_per_m2": -11.7, "asymmetry": 0.37, "Vzz_axis": "at 48° to its shortest bond (to O)", "isotope": "139La", "quadrupole_coupling_size_MHz": 58.0, "highest_NQR_line_MHz": 12.3}, "Mg": {"Vzz_1e21_V_per_m2": -0.08, "asymmetry": 0.49, "isotope": "25Mg", "quadrupole_coupling_size_MHz": 0.387, "highest_NQR_line_MHz": 0.111}, "Pt": {"Vzz_1e21_V_per_m2": null}, "O1": {"Vzz_1e21_V_per_m2": 11.0, "asymmetry": 0.09, "isotope": "17O", "quadrupole_coupling_size_MHz": 6.78, "highest_NQR_line_MHz": 2.03}, "O2": {"Vzz_1e21_V_per_m2": 10.9, "asymmetry": 0.17, "isotope": "17O", "quadrupole_coupling_size_MHz": 6.77, "highest_NQR_line_MHz": 2.02}, "O3": {"Vzz_1e21_V_per_m2": 10.9, "asymmetry": 0.18, "isotope": "17O", "quadrupole_coupling_size_MHz": 6.77, "highest_NQR_line_MHz": 2.02}}}, "ground_state": {"method": "r²SCAN", "program": "dft", "energy_above_hull_meV_per_atom": 0, "magnetic_order": "none"}, "notes_on_the_results": {"notes": ["In 10²¹ V/m², Vzz comes out as +1.13 (asymmetry 0.46) at Pt. That isn't given as a value, since it's what is left of large parts that cancel, on which our codes have disagreed."]}, "run_times": {"this_property": ["r²SCAN single point with electric field gradients (20 atoms, 150 k-points): 14 s on 16 vCPUs (AMD EPYC)."]}}